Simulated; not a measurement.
{"formula": "Li2TiV3O8", "space_group": "R-3m", "property": "orbital make-up of the electronic states", "method": {"name": "r²SCAN+U (U = 1.4 eV on Ti and 1 eV on V), with Löwdin's projections of the states", "program": "our DFT code", "known_error": "In our tests on eleven compounds of Cr to Ni, VASP's U, which acts on other orbitals than our DFT code's, gave the d states 1 to 9 points more of the valence edge, in one made the lowest empty state another band's, and moved the d states' centre up by up to 0.4 eV and the anion's p down by up to 0.6 in the five where those were compared, while another choice of orbitals often changes a share by 10 to 60% of itself."}, "notes": ["Our DFT code projects the states on free atoms' orbitals, made orthogonal by Löwdin's method, and our own script averages over energy, so counts and shares are approximate.", "A shell's centre is the mean energy of the middle 80% of its filled states, over all its element's atoms, and its marks are the means around their 10% and 90% points. Its count includes its share of the bonds, so a formally empty shell has one too.", "What a shell has below the lowest energy that is counted, as in the 2s bands of N, O and F, is left out, so its count can be short.", "Energies are from the Fermi level, and states are counted down to −12 eV. A shell may have gaps between its marks, so its centre is a mean and needn't be a level. Weight in a distant band can pull a mark far out, and the centre too.", "The U lowers the filled states of the shell that it acts on and raises the empty ones, so these figures depend on its size.", "Densities of states are of both spins, and are converged to about 5%, except beside narrow peaks and in dips. Those at the Fermi level are averaged over about 0.1 eV, so beside a steep edge they take in its tail.", "The rest of the states lies in shells that aren't named, such as most elements' outer s, or in no orbital, as between the atoms. Most metals' empty p shells aren't projected on, so their neighbours' counts and shares take in part of that weight.", "The remaining notes are on the crystal's structure and ground state.", "r²SCAN+U can choose the wrong magnetic order, or give one to a crystal that really has none."], "caution": "The crystal's structure or ground state is in some doubt; see the notes after the results.", "structure": {"cell": {"a": 5.875, "c": 14.397}, "sites": [["Li", "6c", 0, 0, 0.3739], ["Ti", "3a", 0, 0, 0], ["V", "9d", 0.5, 0, 0.5], ["O", "6c", 0, 0, 0.2379], ["O", "18h", 0.1506, 0.8494, 0.0864]], "relaxed_in": "r²SCAN+U (U = 1.4 eV on Ti and 1 eV on V)", "starting_structure": "a calculated one from the Materials Project"}, "values": {"filled_shells": {"Ti 3d": {"electrons_per_atom": 1.9, "centre_eV": -5.23, "lower_mark_eV": -6.4, "upper_mark_eV": -2.9}, "V 3d": {"electrons_per_atom": 3.1, "centre_eV": -3.13, "lower_mark_eV": -6.1, "upper_mark_eV": -0.3}, "O 2p": {"electrons_per_atom": 5.0, "centre_eV": -4.49, "lower_mark_eV": -6.1, "upper_mark_eV": -2.9}}, "states_at_the_fermi_level_per_eV_per_atom": 0.089, "mean_states_per_eV_per_atom_in_ranges_from_the_fermi_level": {"−1.5 to 0 eV": 0.24, "−0.3 to 0 eV": 0.21, "0 to 0.3 eV": 0.16, "0 to 1.5 eV": 0.23}, "shares_at_the_fermi_level_percent": {"V 3d": 72, "O 2p": 24, "Ti 3d": 2, "the rest": 3}, "states_at_the_fermi_level_per_eV_per_atom_of_its_element": {"Ti 3d": 0.025, "V 3d": 0.3, "O 2p": 0.037}}, "ground_state": {"method": "r²SCAN+U", "program": "our DFT code", "energy_above_hull_meV_per_atom": 17, "magnetic_order": "ferromagnetic", "kind_of_order_is_decided_in_this_method": false}, "notes_on_the_results": {"notes": ["Within 1.5 eV of the Fermi level the density of states, per eV and atom and averaged over about 0.1 eV, is highest (0.65) at −0.55 eV. It stays above half of that from −0.72 to −0.23 eV. Unaveraged, it is under 0.002, as in a gap or a very light band, from about −2.43 to −1.22 eV.", "The remaining notes are on the crystal's structure and ground state.", "Another structure of this formula, one from the Materials Project in space group P4_32_12, lies 9 meV per atom below the crystal.", "The magnetic order is undecided, since the lowest states are too close to rank with confidence.", "The electrons with a U may settle in several states, and this is the lowest that a search found in this cell.", "The crystal comes out as a metal with its U, which suits insulators: a U favours moments, and an order of charges or orbitals that would open a gap can be missed."]}, "run_times": {"this_property": ["Our DFT code, r²SCAN+U single point with density of states (14 atoms, 8×8×8 k-mesh, 14×14×14 k-mesh for the density of states, spin-polarised): 83 s on 16 vCPUs (Intel Xeon)."]}}